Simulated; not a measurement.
{"formula": "La2AgCuO2S2", "space_group": "P-4m2", "property": "relaxed structure and formation energy", "method": {"name": "r²SCAN", "program": "dft", "known_error": "On compounds other than oxides and halides in our tests, it missed measured formation enthalpies by 0.06 eV per atom and volumes by 1.6% on average. Its competing phases and elements may have used any of our builds. Put on one zero, their energies agreed within 0.13 meV per atom in nine of ten, but about one magnetic run in fifty ended in another state."}, "notes": ["A learned potential took the relaxation's first steps, and DFT finished it. No distortion of lower symmetry was looked for, except any that an order of spins or orbitals brings, so the crystal may be unstable against one.", "The hull is built from a list of measured and predicted phases of these elements, in the same method. Most of those were relaxed by a learned potential and then loosely by DFT, which in a few left the potential's cell as it was.", "In our tests the cohesive energies of 22 transition metals missed by 0.4 eV per atom on average, and a compound carries its elements' errors in proportion.", "A label such as O1 counts that element's sites, in the structure's order.", "Our list of phases has no other structure of this formula, so none was compared.", "r²SCAN binds monovalent Cu in oxides too weakly against divalent Cu and the metal, by about 0.1 eV for each Cu atom in our test against measurement. So it makes Cu₂O unstable against CuO and Cu, though the real one is stable.", "r²SCAN puts Cu's and Ag's filled d levels too high, so such a compound's gap is typically 0.6 to 1.1 eV too narrow, and can close."], "values": {"formation_energy_eV_per_atom": -2.213, "energy_above_hull_meV_per_atom": 33, "cohesive_energy_eV_per_atom": 5.49, "band_gap_eV": 1.86, "gap_is_direct": true, "least_direct_gap_eV": 1.86, "density_g_per_cm3": 6.32, "volume_Å3_per_atom": 17.92, "magnetic_order": "none", "dimensions_of_bonding": 3, "is_polar": false, "nearest_neighbours_Å": {"La–O": 2.37, "Ag–S": 2.55, "Cu–S": 2.55}, "neighbours": {"Ag": "4 S at 2.55 Å and 4 Cu at 2.85 Å [AgS₄ tetrahedron, angles 104 to 112°]", "La": "4 O at 2.37 Å and 4 S at 3.27 Å", "Cu": "4 S at 2.55 Å and 4 Ag at 2.85 Å [CuS₄ tetrahedron, angles 104 to 112°]", "O1": "4 La at 2.37 Å", "O2": "4 La at 2.37 Å", "S": "2 Ag at 2.55 Å, 2 Cu at 2.55 Å and 4 La at 3.27 Å"}, "shortest_distances_of_other_pairs_Å": {"Ag–La": 3.75, "La–Cu": 3.75, "La–La": 3.79}, "lowest_mixture_of_other_formulas": [{"formula": "LaAgOS", "space_group": "P4/nmm", "share_of_atoms": 0.5, "formation_energy_eV_per_atom": -2.226, "structure_is_from": "the Materials Project"}, {"formula": "LaCuOS", "space_group": "P4/nmm", "share_of_atoms": 0.5, "formation_energy_eV_per_atom": -2.268, "structure_is_from": "the Materials Project"}], "energy_above_that_mixture_meV_per_atom": 33}, "structure": {"cell": {"a": 4.03, "c": 8.827}, "sites": [["Ag", "1a", 0, 0, 0], ["La", "2g", 0, 0.5, 0.3586], ["Cu", "1b", 0.5, 0.5, 0], ["O", "1c", 0.5, 0.5, 0.5], ["O", "1d", 0, 0, 0.5], ["S", "2g", 0, 0.5, 0.8224]], "relaxed_in": "r²SCAN", "before_relaxation": {"source": "a calculated one from the Open Quantum Materials Database", "space_group": "P-4m2", "cell": {"a": 4.029, "c": 8.741}, "sites": [["Ag", "1a", 0, 0, 0], ["La", "2g", 0, 0.5, 0.3577], ["Cu", "1b", 0.5, 0.5, 0], ["O", "1c", 0.5, 0.5, 0.5], ["O", "1d", 0, 0, 0.5], ["S", "2g", 0, 0.5, 0.82]]}}, "notes_on_the_results": {"notes": ["Through its 4 S, Ag shares edges with 4 La and 4 Cu, and corners with 4 Ag (Ag–S–Ag 104°) and 8 La. Through its 4 O and 4 S, La shares faces with 4 La, edges with 2 Ag, 4 La and 2 Cu, and corners with 4 Ag, 4 La and 4 Cu. Through its 4 S, Cu shares edges with 4 Ag and 4 La, and corners with 8 La and 4 Cu (Cu–S–Cu 104°).", "The formation energy is relative to fcc Ag, double hcp La, fcc Cu, O₂ molecules and orthorhombic S₈.", "No moments survive from a start with parallel spins.", "The band gap is direct, at Γ."]}, "run_times": {"relaxation_and_ground_state": ["The learned potential PET-MAD, first guess at the structure, which DFT may not use (8 atoms): 15 s on 4 vCPUs (AMD EPYC).", "r²SCAN single point, 2 runs (8 atoms): 16 s (294 k-points) and 19 s (64 k-points, spin-polarised) on 4 vCPUs (AMD EPYC).", "r²SCAN relaxation (8 atoms, 64 k-points, 5 steps): 13 s on 4 vCPUs (AMD EPYC).", "r²SCAN single point with band energies, 2 runs (8 atoms, 64 k-points): 9 s (bands at 3 k-points) and 16 s (bands at 63 k-points) on 4 vCPUs (AMD EPYC).", "Together these used 5.9 vCPU-minutes."]}}